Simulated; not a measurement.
{"formula": "Rb2LaNpSe4", "space_group": "P2/m", "property": "orbital make-up of the electronic states", "method": {"name": "r²SCAN+rVV10, with Löwdin's projections of the states", "program": "our DFT code", "known_error": "In our tests on 61 crystals, our DFT code and VASP agreed within 0.05 eV on a centre and 1 point on a share nine times in ten, but another choice of orbitals often changes a share by 10 to 60% of itself, and typically moves a centre by 0.1 eV, or by 0.3 for an early metal's d and 0.7 for a metal's p."}, "notes": ["Our DFT code projects the states on free atoms' orbitals, made orthogonal by Löwdin's method, and our own script averages over energy, so counts and shares are approximate.", "A shell's centre is the mean energy of the middle 80% of its filled states, over all its element's atoms, and its marks are the means around their 10% and 90% points. Its count includes its share of the bonds, so a formally empty shell has one too.", "Energies are from the valence-band top, and states are counted down to −12 eV, or −17 for Rb 4p, La 5d, Np 6d and Se 4p. A shell may have gaps between its marks, so its centre is a mean and needn't be a level. Weight in a distant band can pull a mark far out, and the centre too.", "In reality the 5f states of Np are much changed by spin–orbit coupling and by correlation, which are left out, so their figures are only a rough guide.", "The shares of the highest filled and the lowest empty state are means over any states that are degenerate with them. Those within 0.3 eV can differ, since a flatter band nearby can outweigh that state.", "The rest of the states lies in shells that aren't named, such as most elements' outer s, or in no orbital, as between the atoms. Most metals' empty p shells aren't projected on, so their neighbours' counts and shares take in part of that weight.", "The d shells of La and Np are wide enough to take in part of the neighbours' states, so their weight in the filled states can be too high.", "The f shell of La is empty in the free atom, so its count is mixed in from other states, and its weight in the filled states depends much on the projection.", "These states are calculated without spin–orbit coupling, which would split Rb 4p and Se 4p.", "The remaining notes are on the crystal's structure and ground state.", "A partly filled 5f shell has several states in r²SCAN, and a calculation can end in one that is up to 0.1 eV per atom above the lowest, with another gap and another ranking of the magnetic orders.", "The ground state's moments on neptunium are the spins alone, without the orbital moments that spin–orbit coupling brings. The real moments on neptunium, and their order, may be quite different, or they may vanish.", "r²SCAN puts the filled 5f levels of neptunium too high and the empty ones too low, so the real gap may be much wider than r²SCAN's.", "With spin–orbit coupling a gap in r²SCAN+rVV10 is usually too narrow, so it needn't be nearer the real one than the gap without.", "r²SCAN+rVV10 can choose the wrong magnetic order, or give one to a crystal that really has none."], "caution": "The crystal's structure or ground state is in some doubt; see the notes after the results.", "structure": {"cell": {"a": 7.601, "b": 4.388, "c": 8.271, "beta": 107.82}, "sites": [["Rb", "1a", 0, 0, 0], ["Rb", "1e", 0.5, 0.5, 0], ["La", "1f", 0, 0.5, 0.5], ["Np", "1g", 0.5, 0, 0.5], ["Se", "2m", 0.2395, 0, 0.7042], ["Se", "2n", 0.2709, 0.5, 0.2985]], "relaxed_in": "r²SCAN+rVV10", "starting_structure": "a calculated one from the Alexandria database"}, "values": {"filled_shells": {"Rb 4p": {"electrons_per_atom": 6.0, "centre_eV": -11.67, "lower_mark_eV": -12.1, "upper_mark_eV": -11.5}, "La 5d": {"electrons_per_atom": 1.7, "centre_eV": null, "lower_mark_eV": null, "upper_mark_eV": -2.2}, "La 4f": {"electrons_per_atom": 0.2, "centre_eV": -2.13, "lower_mark_eV": -3.1, "upper_mark_eV": -1.2}, "Np 6d": {"electrons_per_atom": 1.9, "centre_eV": null, "lower_mark_eV": null, "upper_mark_eV": -2.4}, "Np 5f": {"electrons_per_atom": 4.2, "centre_eV": -0.69, "lower_mark_eV": -2.0, "upper_mark_eV": -0.4}, "Se 4p": {"electrons_per_atom": 4.8, "centre_eV": -2.66, "lower_mark_eV": -3.6, "upper_mark_eV": -1.9}}, "shares_within_0.3_eV_of_the_valence_band_top_percent": {"Np 5f": 71, "Se 4p": 22, "Np 6d": 3, "La 5d": 2, "La 4f": 1, "the rest": 2}, "shares_within_0.3_eV_of_the_conduction_band_bottom_percent": {"La 5d": 34, "Np 6d": 33, "Se 4p": 7, "Np 5f": 7, "La 4f": 2, "the rest": 17}, "shares_of_the_highest_filled_state_percent": {"Np 5f": 67, "Se 4p": 28, "La 5d": 2, "La 4f": 1, "the rest": 1}, "shares_of_the_lowest_empty_state_percent": {"Np 6d": 38, "La 5d": 35, "Se 4p": 6, "the rest": 19}}, "ground_state": {"method": "r²SCAN+rVV10", "program": "our DFT code", "energy_above_hull_meV_per_atom": 1, "magnetic_order": "antiferromagnetic", "kind_of_order_is_decided_in_this_method": false}, "notes_on_the_results": {"notes": ["Part of La 5d lies far down, among the s bands, which pull its lower mark down to −11.3 eV, and can pull its centre too, which comes out at −3.64 eV, so neither is given as a value.", "Part of Np 6d lies far down, among the s bands, which pull its lower mark down to −12.7 eV, and can pull its centre too, which comes out at −4.06 eV, so neither is given as a value.", "The highest energy at which Rb 4p holds most of the states is −11.23 eV, and the next band begins 6.90 eV above that.", "The remaining notes are on the crystal's structure and ground state.", "The magnetic order is undecided, since the lowest states are too close to rank with confidence.", "The gap depends on the order: in r²SCAN+rVV10 and on the same k-points, another state, with a net moment of 4.0 μB per formula unit, has a gap that is 0.16 eV narrower."]}, "run_times": {"this_property": ["Our DFT code, r²SCAN+rVV10 single point with density of states (16 atoms, 84 k-points, 390-point k-mesh for the density of states, spin-polarised): 2.2 min on 16 vCPUs (Intel Xeon)."]}}